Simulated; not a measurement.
{"formula": "Ba4PdBi8", "space_group": "Pmm2", "property": "relaxed structure and formation energy", "method": {"name": "r²SCAN+rVV10", "program": "our DFT code"}, "notes": ["The values with spin–orbit coupling rest on a further run, with no atom moved. All the others leave it out. In our tests on six compounds, our DFT code and VASP differed by 0.01 eV per atom on average in the coupling's effect on the formation energy.", "The hull is built from a list of measured and predicted phases of these elements, in the same method. Most of those were relaxed by a learned potential and then loosely by DFT, which in a few left the potential's cell as it was.", "In our tests the cohesive energies of 22 transition metals missed by 0.4 eV per atom on average, and a compound carries its elements' errors in proportion.", "Without spin–orbit coupling, which lowers free atoms of Tl, Pb, Bi and Po, the cohesive energy is too high.", "A label such as Ba1 counts that element's sites, in the structure's order.", "The formation energy is relative to bcc Ba, fcc Pd (ferromagnetic in r²SCAN+rVV10, unlike the real metal; the moments lower that metal by about 10 meV per Pd atom) and rhombohedral Bi.", "Our list of phases has no other structure of this formula, so none was compared."], "structure": {"cell": {"a": 4.764, "b": 5.046, "c": 18.794}, "sites": [["Ba", "1a", 0, 0, 0], ["Ba", "1b", 0, 0.5, 0.4908], ["Ba", "1c", 0.5, 0, 0.205], ["Ba", "1d", 0.5, 0.5, 0.7016], ["Pd", "1a", 0, 0, 0.7871], ["Bi", "1a", 0, 0, 0.3536], ["Bi", "1a", 0, 0, 0.6399], ["Bi", "1b", 0, 0.5, 0.1567], ["Bi", "1b", 0, 0.5, 0.8568], ["Bi", "1c", 0.5, 0, 0.5327], ["Bi", "1c", 0.5, 0, 0.8557], ["Bi", "1d", 0.5, 0.5, 0.0486], ["Bi", "1d", 0.5, 0.5, 0.3425]], "relaxed_in": "r²SCAN+rVV10", "before_relaxation": {"source": "a calculated one from the Alexandria database", "space_group": "Pmm2", "cell": {"a": 4.818, "b": 5.149, "c": 18.87}, "sites": [["Ba", "1a", 0, 0, 0], ["Ba", "1b", 0, 0.5, 0.4888], ["Ba", "1c", 0.5, 0, 0.2022], ["Ba", "1d", 0.5, 0.5, 0.6979], ["Pd", "1a", 0, 0, 0.7842], ["Bi", "1a", 0, 0, 0.3514], ["Bi", "1a", 0, 0, 0.6354], ["Bi", "1b", 0, 0.5, 0.1574], ["Bi", "1b", 0, 0.5, 0.8541], ["Bi", "1c", 0.5, 0, 0.5243], ["Bi", "1c", 0.5, 0, 0.854], ["Bi", "1d", 0.5, 0.5, 0.046], ["Bi", "1d", 0.5, 0.5, 0.3399]]}}, "values": {"formation_energy_eV_per_atom": -0.769, "energy_above_hull_meV_per_atom": 31, "cohesive_energy_eV_per_atom": 3.36, "band_gap_eV": 0.0, "states_at_fermi_level_per_eV_per_atom": null, "unenhanced_sommerfeld_coefficient_mJ_per_K2_per_mol_of_atoms": null, "density_g_per_cm3": 8.55, "volume_Å3_per_atom": 34.75, "magnetic_order": "none", "formation_energy_with_spin_orbit_eV_per_atom": -0.782, "band_gap_with_spin_orbit_eV": 0.0, "states_at_fermi_level_with_spin_orbit_per_eV_per_atom": null, "dimensions_of_bonding": 3, "is_polar": true, "nearest_neighbours_Å": {"Pd–Bi": 2.71, "Bi–Bi": 3.12, "Ba–Bi": 3.56}, "neighbours": {"Ba1 and Ba3": "10 Bi at 3.59 to 3.88 Å", "Ba2": "10 Bi at 3.56 to 3.77 Å", "Ba4": "10 Bi at 3.66 to 4.06 Å and 4 Pd at 3.82 Å", "Pd": "5 Bi (2 at 2.71, 1 at 2.77 and 2 at 2.84 Å) and 4 Ba at 3.82 Å", "Bi1 and Bi8": "4 Bi at 3.48 Å and 4 Ba at 3.61 to 3.67 Å", "Bi2": "1 Pd at 2.77 Å, 2 Bi at 3.12 Å and 6 Ba (4 at 3.66 and 2 at 3.77 Å)", "Bi3 and Bi7": "2 Bi at 3.13 Å (99° apart) and 6 Ba at 3.59 to 3.88 Å", "Bi4 and Bi6": "2 Pd at 2.71 to 2.84 Å (123 to 125° apart), 4 Bi at 3.47 Å and 4 Ba at 3.61 to 3.84 Å", "Bi5": "2 Bi at 3.12 Å (100° apart) and 6 Ba (4 at 3.56 and 2 at 4.06 Å)"}, "lowest_mixture_of_other_formulas": [{"formula": "BaBi2", "space_group": "P2_1/m", "share_of_atoms": 0.692, "formation_energy_eV_per_atom": -0.817, "structure_is_by_analogy": true}, {"formula": "BaPdBi2", "space_group": "Cmcm", "share_of_atoms": 0.308, "formation_energy_eV_per_atom": -0.762, "structure_is_by_analogy": true}], "energy_above_that_mixture_meV_per_atom": 31}, "notes_on_the_results": {"notes": ["DFT reaches this structure both by itself and after a learned potential has taken the relaxation's first steps. No distortion of lower symmetry was looked for, except any that an order of spins or orbitals brings, so the crystal may be unstable against one.", "The relaxed crystal is itself among the listed phases, one from Alexandria.", "No lower state came from starting with parallel or opposed spins.", "No value is given for the states at the Fermi level or the Sommerfeld coefficient, since the k-mesh may be too coarse for them."], "on_the_method": {"known_error": "On compounds with a large volume per atom in our tests, it missed measured formation enthalpies by 0.06 eV per atom and volumes by 1.7% on average. Its competing phases and elements may have used any of our builds. Put on one zero, their energies agreed within 0.13 meV per atom in nine of ten, but about one magnetic run in fifty ended in another state."}}, "run_times": {"relaxation_and_ground_state": ["The learned potential PET-MAD, first guess at the structure, which DFT may not use (13 atoms): 11 s on 4 vCPUs (Intel Xeon).", "Our DFT code, r²SCAN+rVV10 single point, 14 runs: from 22 s (13 atoms, 80 k-points, light settings) to 3.6 min (26 atoms, 50 k-points, spin-polarised, light settings) on 4 vCPUs, summing to 17 min.", "Our DFT code, r²SCAN+rVV10 relaxation, 2 runs (13 atoms): 63 s (32 k-points, 5 steps) and 2.9 min (80 k-points, 6 steps) on 4 vCPUs (Intel Xeon).", "Our DFT code, r²SCAN+rVV10 single point with band energies (13 atoms, 112 k-points, bands at 126 k-points): 71 s on 4 vCPUs (Intel Xeon 6975P-C).", "Our DFT code, r²SCAN+rVV10 single point with density of states (13 atoms, 36 k-points, 288-point k-mesh for the density of states): 1.9 min on 4 vCPUs (Intel Xeon).", "Our DFT code, r²SCAN+rVV10+SOC single point with density of states (13 atoms, 36 k-points, 288-point k-mesh for the density of states): 71 s on 16 vCPUs (AMD EPYC).", "Together these used 1.9 vCPU-hours."]}}